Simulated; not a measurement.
{"formula": "BaCuScTe3", "space_group": "Cmcm", "property": "Seebeck coefficient against doping and temperature", "of": {"carriers": "electrons"}, "method": {"name": "Boltzmann equation at a constant relaxation time, on HSE06's bands with spin–orbit coupling, as our own script fitted them to its levels and r²SCAN's", "program": "The DFT code and BoltzTraP2 26.3.1", "known_error": "In our tests on 16 doped crystals with gaps under 1 eV in r²SCAN, it missed 66 measured coefficients by 20 μV/K in the median, and nine in ten by under 70. Our checks add no k-points between the lines that a note describes, so a value can occasionally be off by several times what they show, above all where many bands cross near an edge, as in a supercell."}, "notes": ["Each mass is that of one parabolic band with as many electrons and the same conductivity or Seebeck coefficient. Those are of the electrons alone, and count the undoped crystal's own among them.", "The values without an axis are for grains of all orientations side by side.", "While one sign of carrier conducts, the coefficient depends on how the relaxation time changes with energy, and not on its length. The second set of values has scattering in proportion to the density of states, which in doped crystals missed measurements by more, nearly always falling short, and sometimes had the wrong sign.", "The highest power factor is sought among the dopings of 10¹⁷ to 10²¹ per cm³ that give the coefficient the carriers' own sign, and leave the Fermi level within 0.5 eV of the gap.", "Doping only moves the Fermi level in the static crystal's bands, which is crude at 10²¹ per cm³. Phonon drag and polarons are left out, and whether the crystal can be so doped or so heated isn't calculated.", "The remaining notes are on the crystal's structure and ground state.", "r²SCAN+rVV10 puts Cu's and Ag's filled d levels too high, so such a compound's gap is typically 0.6 to 1.1 eV too narrow, and can close.", "With spin–orbit coupling a gap in r²SCAN+rVV10 is usually too narrow, so it needn't be nearer the real one than the gap without."], "caution": "Some of these results are doubtful; see the notes after them.", "structure": {"cell": {"a": 4.317, "b": 14.662, "c": 10.981}, "sites": [["Ba", "4c", 0, 0.2485, 0.25], ["Cu", "4c", 0, 0.5344, 0.25], ["Sc", "4a", 0, 0, 0], ["Te", "4c", 0, 0.9328, 0.25], ["Te", "8f", 0, 0.3672, 0.5523]], "relaxed_in": "r²SCAN+rVV10", "starting_structure": "a calculated one, made by putting other elements into a structure from the Materials Project or the Crystallography Open Database and relaxing it with the learned potential PET-OMat"}, "values": {"net_doping_per_cm3": [1e+18, 1e+19, 1e+20, 1e+21], "seebeck_coefficient_microvolt_per_K": {"300 K": [-420, -228, -77, -23], "600 K": [-502, -315, -138, -45], "900 K": [-172, -357, -185, -65]}, "seebeck_coefficient_with_scattering_by_density_of_states_microvolt_per_K": {"300 K": [-374, -185, -47, -2], "600 K": [-442, -264, -91, -2], "900 K": [-31, -291, -127, -6]}, "seebeck_coefficient_by_axis_microvolt_per_K": {"a": {"300 K": [-421, -229, -78, -30], "600 K": [-506, -318, -143, -56], "900 K": [-246, -368, -194, -77]}, "b": {"300 K": [-420, -228, -76, 3], "600 K": [-501, -312, -132, -2], "900 K": [-209, -348, -169, -13]}, "c": {"300 K": [-417, -225, -74, -13], "600 K": [-486, -308, -129, -26], "900 K": [39, -331, -171, -50]}}, "conductivity_over_relaxation_time_1e18_per_ohm_m_s": {"300 K": [0.056, 0.56, 5.3, 36], "600 K": [0.054, 0.54, 5.1, 35], "900 K": [0.12, 0.51, 4.8, 34]}, "conductivity_over_relaxation_time_by_axis_1e18_per_ohm_m_s": {"a": {"300 K": [0.1, 1.0, 9.6, 80], "600 K": [0.098, 0.97, 9.4, 79], "900 K": [0.2, 0.95, 9.1, 76]}, "b": {"300 K": [0.037, 0.37, 3.5, 15], "600 K": [0.035, 0.35, 3.3, 14], "900 K": [0.07, 0.32, 3.0, 13]}, "c": {"300 K": [0.032, 0.31, 2.9, 14], "600 K": [0.03, 0.29, 2.7, 13], "900 K": [0.084, 0.27, 2.4, 13]}}, "undoped_seebeck_coefficient_microvolt_per_K": {"300 K": 254, "600 K": 94, "900 K": 53}, "undoped_seebeck_coefficient_with_scattering_by_density_of_states_microvolt_per_K": {"300 K": 638, "600 K": 276, "900 K": 153}, "undoped_seebeck_coefficient_by_axis_microvolt_per_K": {"a": {"300 K": 150, "600 K": 9, "900 K": -36}, "b": {"300 K": -5, "600 K": -15, "900 K": 8}, "c": {"300 K": 590, "600 K": 320, "900 K": 248}}, "undoped_conductivity_over_relaxation_time_1e18_per_ohm_m_s": {"300 K": 1e-05, "600 K": 0.0088, "900 K": 0.11}, "undoped_conductivity_over_relaxation_time_by_axis_1e18_per_ohm_m_s": {"a": {"300 K": 1.6e-05, "600 K": 0.014, "900 K": 0.18}, "b": {"300 K": 5.1e-06, "600 K": 0.0048, "900 K": 0.063}, "c": {"300 K": 8.8e-06, "600 K": 0.0076, "900 K": 0.095}}, "undoped_carriers_of_each_sign_per_cm3": {"300 K": 67000000000000.0, "600 K": 6.8e+16, "900 K": 9.6e+17}, "fermi_level_above_the_conduction_band_bottom_eV": {"300 K": [-0.06, 0.01, 0.13, 0.49], "600 K": [-0.18, -0.05, 0.11, 0.48], "900 K": [-0.28, -0.14, 0.08, 0.46]}, "conductivity_mass_in_electron_masses": {"300 K": [0.5, 0.5, 0.53, 0.78], "600 K": [0.52, 0.53, 0.55, 0.8], "900 K": [0.56, 0.56, 0.58, 0.83]}, "seebeck_mass_in_electron_masses": {"300 K": [0.56, 0.56, 0.57, 0.76], "600 K": [0.57, 0.57, 0.59, 0.75], "900 K": [0.59, 0.59, 0.61, 0.74]}, "highest_power_factor_over_relaxation_time_1e10_W_per_m_K2_s": {"300 K": 3.6, "600 K": 9.8, "900 K": 18}, "doping_at_that_power_factor_per_cm3": {"300 K": 4e+19, "600 K": 1e+20, "900 K": 2e+20}, "seebeck_coefficient_at_that_power_factor_microvolt_per_K": {"300 K": -135, "600 K": -133, "900 K": -132}, "gap_of_these_bands_eV": 0.6}, "ground_state": {"method": "r²SCAN+rVV10", "program": "dft", "energy_above_hull_meV_per_atom": 0, "magnetic_order": "none"}, "notes_on_the_results": {"notes": ["The bands are r²SCAN's, corrected by a fit to HSE06's own levels at 36 k-points. Near the edges the fit misses a point that is left out of it by about 2 meV, on average.", "The bands have a gap of 0.60 eV, against a gap of 0.25 eV in r²SCAN with spin–orbit coupling. HSE06 was made self-consistent on a thin k-mesh, which can widen a narrow gap by about 0.05 eV.", "Within 0.3 eV of their bottom, the conduction bands have minima at the zone-boundary point k = (0, 1, 0) (one valley). Here k is in the reciprocal axes of the conventional cell. Valleys with a barrier of under 15 meV between them count as one. Where two bands cross, the interpolation can make the crossing look like a valley.", "The sums count the calculated bands' states within 1.2 eV of the band edges, with BoltzTraP2's limit on the Fermi function's argument (fd._FD_XMAX) set to 60. For the second set, our script finds the mean squared velocity at each energy in bins of 0.005 meV, on up to eight randomly shifted k-meshes.", "BoltzTraP2 interpolated the bands from 222 k-points that symmetry leaves distinct, and misses further points near the edges by about 1 meV. The crystal's lattice planes lie up to 11.0 Å apart, so each k-point near a band edge was put on a line of 12 across the zone, at right angles to those planes. As a check, the sums were repeated with lines of half as many, and with a Fourier series that is smoother from one line to the next, each time with other random shifts. That changes the given tables of Seebeck coefficients and conductivities by 4% or less, with a coefficient's size taken as at least 86 μV/K and at most 500.", "The undoped crystal's own electrons and holes change the coefficient by 10 μV/K or more up to 10¹⁹ per cm³ at 900 K, and the second set's often at heavier doping and lower temperature too. Those values hang on the gap, and on giving electrons and holes the same relaxation time.", "The undoped values hang on the gap, and the coefficient above all on the assumption that electrons and holes have the same relaxation time. At 300 and 600 K they hold only for a perfect crystal, since a real one's defects can outnumber so few carriers."]}, "run_times": {"this_property": ["r²SCAN single point, 2 runs (12 atoms): 7 s (48 k-points) and 11 s (120 k-points) on 4 vCPUs (AMD EPYC).", "r²SCAN single point with band energies (12 atoms, 80 k-points, bands at 71 k-points): 17 s on 16 vCPUs (AMD EPYC).", "r²SCAN single point with band energies (12 atoms, 80 k-points, bands at 15 k-points): 10 s on 4 vCPUs (AMD EPYC).", "r²SCAN+SOC single point with band energies, 5 runs (12 atoms, 81 k-points): from 16 s (bands at 6 k-points) to 60 s (bands at 28 k-points) on 16 vCPUs, summing to 3.4 min.", "Gaussian-process model of a hybrid's correction to the bands, 3 runs: 1 to 2 s each on 4 vCPUs (AMD EPYC), summing to 5 s.", "HSE06+SOC single point with band energies, 3 runs (12 atoms, 12 k-points, light settings): from 65 s to 2.5 min (both of those: bands at 9 k-points) on 32 vCPUs, summing to 5.2 min.", "r²SCAN+SOC single point with band energies, 2 runs (12 atoms, 81 k-points, bands at 60 k-points): 1.7 to 2.3 min each on 16 vCPUs (Intel Xeon).", "BoltzTraP2, band interpolation and Boltzmann transport, 3 runs (12 atoms, 8 bands): from 6 s to 8 s (both of those: 222 irreducible k-points) on 4 vCPUs (Intel Xeon), summing to 21 s.", "BoltzTraP2, band interpolation and search for valleys (12 atoms, 8 bands, 108 irreducible k-points): 4 s on 4 vCPUs (Intel Xeon).", "Together these used 4.9 vCPU-hours."]}}